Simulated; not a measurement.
{"formula": "Mn3Pd2Au", "space_group": "P4/mmm", "property": "magnetic ground state among collinear orders", "method": {"name": "r²SCAN", "program": "dft", "known_error": "On metals of V to Ni other than oxides and halides in our tests, it told rightly whether a magnet has a net moment or is an antiferromagnet in 82 of 96, made strong magnets' net moments 14% too large on average, and gave moments to 13 of 22 that have no magnetic order. Its competing phases and elements may have used any of our builds. Put on one zero, their energies agreed within 0.13 meV per atom in nine of ten, but about one magnetic run in fifty ended in another state."}, "notes": ["The moments are spins alone, and a site's is that within a sphere whose radius is about 0.4 of its atom's shortest bond.", "A label such as Mn1 counts that element's sites, in the structure's order.", "The values with spin–orbit coupling rest on a further run, with no atom moved and the spins started along c. All the others leave it out.", "Plain r²SCAN's moments in the antiferromagnetic metals that we tested were about right where the measured ones are large, but 1 to 2 μB too high where those are about 2 μB or less. Plain r²SCAN also gives moments, small or large, to many metals that have no magnetic order.", "r²SCAN's large moments on Mn made several metals' volumes over 5% too large in our tests."], "caution": "Some of these results are doubtful; see the notes after them.", "values": {"magnetic_order": "antiferromagnetic", "kind_of_order_is_decided_in_this_method": true, "net_moment_μB_per_formula_unit": 0.0, "site_moments_μB": {"Mn1": [4.14, -4.14], "Mn2": [4.15, -4.15]}, "with_spin_orbit": {"sizes_of_spin_moments_μB": {"Mn": 4.14}}, "without_it_on_the_same_k_points": {"sizes_of_spin_moments_μB": {"Mn": 4.15}}, "list_of_orders": [{"order": "the ground state's order (spins opposed in all of the Mn1–Mn1 pairs at 2.87 Å, none of the Mn1–Mn2 pairs at 3.59 Å and all of the Mn2–Mn2 pairs at 3.93 Å)", "energy_meV_per_magnetic_atom": -178}, {"order": "spins opposed in all of the Mn1–Mn1 pairs at 2.87 Å, all of the Mn1–Mn2 pairs at 3.59 Å and none of the Mn2–Mn2 pairs at 3.93 Å", "energy_meV_per_magnetic_atom": -85}, {"order": "spins opposed in half of the Mn1–Mn1 pairs at 2.87 Å, none of the Mn1–Mn2 pairs at 3.59 Å and all of the Mn2–Mn2 pairs at 3.93 Å", "energy_meV_per_magnetic_atom": -42}, {"order": "parallel spins", "energy_meV_per_magnetic_atom": 0}]}, "structure": {"cell": {"a": 2.871, "c": 11.116}, "sites": [["Mn", "1a", 0, 0, 0], ["Mn", "2g", 0, 0, 0.3233], ["Pd", "2h", 0.5, 0.5, 0.1614], ["Au", "1d", 0.5, 0.5, 0.5]], "relaxed_in": "r²SCAN", "starting_structure": "a calculated one from the Alexandria database"}, "ground_state": {"method": "r²SCAN", "program": "dft", "energy_above_hull_meV_per_atom": 22}, "notes_on_the_results": {"notes": ["By their coarse meshes of k-points, the list's energies can be several meV off.", "The crystal's relaxation moved far from the starting structure.", "Spins are opposed in all of the Mn1–Mn1 pairs at 2.87 Å and in all of the Mn2–Mn2 pairs at 2.87 Å.", "This is the lowest state found from 25 collinear starts. The list's distances and energies, per Mn, are from rougher runs with fewer k-points, on one structure close to the final one. With the two compared states relaxed and with the full k-points, this state lies 111 meV per Mn below parallel spins. The list leaves out further states, from −22 up."]}}